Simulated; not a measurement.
{"material": "amorphous SiO₂/largely crystalline HfO₂ with an oxide layer of 75% Pb and 25% V", "family": "dipole layers between amorphous silica and largely crystalline hafnia", "design": {"dopant": "Pb", "codopant": "V", "share": 25}, "added_cations_1e14_per_cm2": {"Pb": 5.44, "V": 1.81}, "method": "Learned potentials made this structure. NEP89 quenched the two films, and PET-MAD relaxed them, and then, with every mass set to 25 u, melted the middle of the stack at 5000 K, held it at 3200 K for 4.5 ps, cooled it to 1400 K in 9 ps and then to 100 K, and relaxed it. r²SCAN at 500 eV (PAW, Γ point, dipole correction) then relaxed it for up to 12 steps, towards 0.12 eV/Å. Atoms tagged 0 stayed where the potentials put them, and those tagged 2 moved as one body. The undoped stacks' and crystalline oxides' values were calculated beforehand in the DFT code, with the same PAW files. A threshold shift is the vacuum step of a blank, which is the same stack with a layer of HfO₂, less this stack's.", "check_against_measurements": "This method missed its check: for six elements, differences between mean shifts were 0.32 V off, where 0.25 was allowed and predicting no change gives 0.44. That supports a large change's direction, and not its size. The other quantities are unchecked. No measured shift was compared for Pb. No measured shift was compared for V.", "limits": "There is no silicon channel, gate metal or fixed charge, and the layer was put at the interface by hand. The potentials have no explicit long-range electrostatics. PET-MAD's energies favour large dipoles more than r²SCAN's do, so it probably exaggerates differences between layers. The slab's free faces can set its gap. The melt's height is fixed by an assumed volume for each oxide, which the added thickness mostly repeats.", "note": "This is one small glass. Its step scatters from glass to glass by 0.6 to 1.2 V, depending on the layer, so only the mean of many is a prediction. A state's shares are as the DFT code divides it among the atoms, and another division would give other shares.", "zero_of_the_shifts": "The blank only adds HfO₂ to HfO₂, which should shift nothing, yet its vacuum step lies 0.26 ± 0.05 V from that of the stack with no layer, for an unknown cause. So the zero of these shifts is unsure by about that much, and those from the blank were mostly more negative than the measured ones.", "threshold_shift_of_all_cells_V": {"mean": -0.784, "standard_error": 0.07, "cells": 127, "mean_from_the_stack_with_no_layer": -0.523}, "r2SCAN": {"vacuum_step_hafnia_less_silica_eV": -0.417, "slab_gap_eV": 2.382, "highest_filled_state_shares": {"Si": 0.0, "O": 0.8, "Hf": 0.05, "V": 0.0, "Pb": 0.15}, "lowest_empty_state_shares": {"Si": 0.0, "O": 0.27, "Hf": 0.02, "V": 0.64, "Pb": 0.07}, "threshold_shift_V": -0.975, "largest_force_left_eV_per_angstrom": 0.089, "dopants": {"Pb": {"effective_coordination_number": 3.23, "oxygen_bond_angstrom": 2.337, "share_of_its_oxygens_on_Si": 0.11, "share_of_its_oxygens_on_Hf": 0.72}, "V": {"effective_coordination_number": 3.99, "oxygen_bond_angstrom": 1.728, "share_of_its_oxygens_on_Si": 0.0, "share_of_its_oxygens_on_Hf": 0.62}}, "Si_O_Si_bridges": 47, "oxygens_on_one_Si": 2, "O_O_bonds": 0}, "structure_from_the_learned_potentials": {"cell_angstrom": [10.5, 10.5, 30.0], "elements": "Si O O O O O O O O O Si Si O Si O O O O O Si O O Si Si Si O O Si O O O O O Si Si Si Si O O O Si O Si O O Si O Si O O O O O O O Si Si O O Si O Si Si O O Si O O O O O Si Hf Hf O Hf Hf O O O Hf O Hf O O O O O O O O O O O Hf Hf O O O O O O O O O O O Hf O O O Hf O Hf Hf O Hf O O Hf O Hf Hf O O Hf O O Hf O O Hf Hf O Hf O O O Hf O Hf O O Hf V O O O Pb O Pb V O Pb Pb O O O O O O Pb Pb", "tags": "0100100000001111101000011001101000111101010101101010101100100110000111101112121222122222222111221122211212211212121112121222111221112121111212211111111111111111111", "positions_angstrom": [[1.001, 0.464, 6.379], [0.772, 9.185, 10.08], [0.733, 9.462, 5.752], [10.414, 1.648, 6.037], [4.142, 0.388, 12.435], [9.079, 9.995, 8.716], [3.467, 5.588, 7.591], [7.79, 6.24, 5.391], [2.524, 7.428, 5.766], [0.857, 7.606, 7.704], [3.625, 1.691, 6.842], [9.263, 5.832, 5.974], [8.724, 1.398, 12.442], [4.147, 9.452, 11.679], [6.124, 1.97, 12.483], [7.593, 3.972, 12.333], [7.314, 6.587, 11.782], [1.061, 4.887, 7.94], [0.245, 10.029, 12.503], [0.24, 6.236, 8.334], [2.949, 3.075, 7.329], [9.174, 3.035, 8.07], [0.988, 7.881, 6.101], [8.141, 5.208, 11.44], [3.177, 4.425, 11.34], [4.939, 6.402, 5.443], [7.831, 2.153, 6.013], [10.314, 1.095, 12.085], [0.243, 6.32, 9.92], [4.55, 7.909, 7.523], [4.832, 1.772, 10.254], [6.599, 3.22, 8.07], [0.977, 0.293, 7.985], [2.572, 4.368, 8.203], [7.572, 2.386, 11.895], [0.065, 10.427, 9.282], [0.507, 6.004, 11.474], [7.424, 8.988, 10.577], [10.41, 6.859, 5.381], [2.685, 8.855, 11.915], [3.802, 6.824, 6.558], [7.726, 2.338, 10.278], [9.294, 2.764, 6.447], [8.069, 4.814, 9.859], [5.089, 1.95, 6.175], [6.448, 7.783, 11.081], [2.949, 4.125, 9.752], [7.906, 3.385, 9.048], [0.717, 2.103, 12.885], [3.947, 0.714, 8.076], [3.564, 3.009, 12.132], [9.305, 6.053, 7.598], [10.451, 1.093, 10.424], [6.349, 5.993, 7.553], [1.722, 5.022, 11.813], [4.638, 1.83, 11.856], [7.565, 9.588, 9.047], [6.233, 4.165, 5.616], [0.621, 7.466, 12.166], [6.339, 5.727, 5.946], [6.504, 0.295, 8.821], [4.961, 0.501, 9.274], [1.087, 8.929, 11.646], [2.498, 0.951, 5.931], [7.126, 8.416, 8.028], [6.422, 2.822, 6.484], [9.533, 4.225, 5.721], [9.629, 5.39, 12.033], [5.683, 7.14, 9.828], [4.361, 5.436, 11.682], [4.471, 9.694, 10.111], [5.906, 7.376, 8.258], [2.343, 8.652, 16.641], [8.832, 0.221, 20.398], [9.254, 6.728, 16.538], [8.745, 7.028, 24.19], [5.117, 3.082, 20.467], [1.741, 8.282, 22.606], [2.426, 6.667, 17.452], [1.744, 0.307, 22.801], [3.494, 9.694, 23.09], [5.244, 8.282, 22.608], [0.522, 0.553, 17.432], [10.497, 5.878, 24.614], [3.494, 3.071, 24.561], [8.744, 5.555, 22.804], [10.494, 8.318, 24.563], [5.242, 3.031, 22.604], [6.99, 3.07, 24.56], [6.993, 8.32, 24.565], [3.495, 0.631, 24.614], [3.614, 4.343, 20.922], [2.235, 6.654, 20.334], [4.254, 8.491, 16.254], [3.494, 4.443, 23.09], [10.494, 9.693, 23.092], [9.236, 10.338, 18.485], [4.901, 1.811, 18.83], [10.495, 3.07, 24.559], [6.993, 0.631, 24.619], [1.744, 3.033, 22.605], [6.906, 4.141, 21.005], [10.492, 9.692, 21.028], [3.495, 5.88, 24.617], [5.332, 8.38, 12.151], [8.743, 8.282, 22.608], [5.246, 0.306, 22.8], [1.402, 8.362, 20.279], [10.245, 7.712, 19.27], [5.243, 5.557, 22.801], [7.329, 8.897, 16.612], [6.994, 9.693, 23.094], [3.21, 5.356, 14.445], [1.746, 7.027, 24.188], [8.959, 8.333, 17.709], [10.466, 1.988, 16.314], [8.721, 3.382, 20.364], [8.743, 0.306, 22.805], [5.195, 4.48, 18.902], [5.245, 1.778, 24.188], [7.521, 1.746, 19.869], [8.744, 1.778, 24.19], [5.244, 7.028, 24.19], [6.992, 5.881, 24.614], [1.871, 4.059, 18.953], [3.485, 0.436, 19.327], [7.079, 9.668, 20.98], [10.495, 0.63, 24.615], [1.745, 1.78, 24.188], [10.106, 1.833, 20.369], [8.762, 4.448, 18.723], [5.432, 8.553, 20.383], [6.993, 4.444, 23.089], [1.71, 1.337, 18.9], [10.495, 4.443, 23.089], [3.596, 9.468, 20.851], [5.211, 9.703, 18.714], [3.655, 4.622, 16.825], [1.515, 2.845, 20.415], [1.747, 5.558, 22.798], [3.188, 5.517, 19.092], [3.49, 8.321, 24.56], [8.743, 3.032, 22.606], [5.773, 7.971, 17.411], [5.334, 4.544, 17.166], [7.328, 7.85, 18.998], [6.034, 6.049, 16.679], [2.148, 9.275, 18.628], [6.683, 1.081, 17.709], [6.185, 3.285, 16.501], [5.181, 5.889, 13.629], [2.27, 5.745, 15.808], [10.491, 4.264, 21.016], [9.945, 7.848, 14.721], [1.736, 2.338, 14.856], [4.785, 7.119, 19.184], [3.385, 1.777, 20.804], [1.647, 7.361, 15.17], [0.057, 9.145, 16.579], [0.981, 4.722, 15.775], [2.167, 0.154, 16.312], [9.068, 4.428, 16.548], [8.653, 6.531, 20.354]]}, "structure_after_r2SCAN": {"cell_angstrom": [10.5, 10.5, 30.0], "elements": "Si O O O O O O O O O Si Si O Si O O O O O Si O O Si Si Si O O Si O O O O O Si Si Si Si O O O Si O Si O O Si O Si O O O O O O O Si Si O O Si O Si Si O O Si O O O O O Si Hf Hf O Hf Hf O O O Hf O Hf O O O O O O O O O O O Hf Hf O O O O O O O O O O O Hf O O O Hf O Hf Hf O Hf O O Hf O Hf Hf O O Hf O O Hf O O Hf Hf O Hf O O O Hf O Hf O O Hf V O O O Pb O Pb V O Pb Pb O O O O O O Pb Pb", "tags": "0100100000001111101000011001101000111101010101101010101100100110000111101112121222122222222111221122211212211212121112121222111221112121111212211111111111111111111", "positions_angstrom": [[1.001, 0.464, 6.379], [0.779, 9.179, 10.074], [0.733, 9.462, 5.752], [10.414, 1.648, 6.037], [4.077, 0.424, 12.408], [9.079, 9.995, 8.716], [3.467, 5.588, 7.591], [7.79, 6.24, 5.391], [2.524, 7.428, 5.766], [0.857, 7.606, 7.704], [3.625, 1.691, 6.842], [9.263, 5.832, 5.974], [8.72, 1.373, 12.43], [4.112, 9.486, 11.667], [6.122, 1.914, 12.458], [7.564, 3.941, 12.323], [7.241, 6.572, 11.803], [1.061, 4.887, 7.94], [0.224, 10.018, 12.485], [0.24, 6.236, 8.334], [2.949, 3.075, 7.329], [9.174, 3.035, 8.07], [0.988, 7.881, 6.101], [8.076, 5.199, 11.45], [3.127, 4.454, 11.337], [4.939, 6.402, 5.443], [7.831, 2.153, 6.013], [10.31, 1.086, 12.07], [0.192, 6.33, 9.912], [4.55, 7.909, 7.523], [4.822, 1.793, 10.243], [6.599, 3.22, 8.07], [0.977, 0.293, 7.985], [2.572, 4.368, 8.203], [7.566, 2.361, 11.884], [0.068, 10.418, 9.283], [0.448, 5.996, 11.466], [7.42, 8.973, 10.574], [10.41, 6.859, 5.381], [2.67, 8.842, 11.917], [3.802, 6.824, 6.558], [7.737, 2.325, 10.266], [9.294, 2.764, 6.447], [8.028, 4.815, 9.86], [5.089, 1.95, 6.175], [6.421, 7.787, 11.088], [2.956, 4.127, 9.744], [7.906, 3.385, 9.048], [0.709, 2.093, 12.868], [3.947, 0.714, 8.076], [3.586, 3.062, 12.123], [9.305, 6.053, 7.598], [10.458, 1.092, 10.411], [6.349, 5.993, 7.553], [1.629, 4.967, 11.756], [4.622, 1.857, 11.847], [7.565, 9.588, 9.047], [6.233, 4.165, 5.616], [0.588, 7.455, 12.15], [6.339, 5.727, 5.946], [6.504, 0.295, 8.821], [4.961, 0.516, 9.277], [1.07, 8.912, 11.646], [2.498, 0.951, 5.931], [7.126, 8.416, 8.028], [6.422, 2.822, 6.484], [9.533, 4.225, 5.721], [9.562, 5.413, 12.029], [5.67, 7.148, 9.825], [4.223, 5.544, 11.696], [4.45, 9.714, 10.102], [5.906, 7.376, 8.258], [1.734, 8.748, 16.494], [8.141, 0.266, 20.21], [8.69, 6.808, 16.306], [8.034, 7.076, 24.014], [4.428, 3.122, 20.297], [1.03, 8.33, 22.429], [1.802, 6.75, 17.277], [1.034, 0.355, 22.624], [2.783, 9.742, 22.913], [4.533, 8.33, 22.431], [-0.132, 0.634, 17.271], [9.786, 5.926, 24.437], [2.783, 3.119, 24.384], [8.033, 5.603, 22.628], [9.783, 8.366, 24.386], [4.532, 3.08, 22.428], [6.279, 3.118, 24.383], [6.282, 8.368, 24.389], [2.784, 0.679, 24.438], [2.907, 4.383, 20.737], [1.596, 6.734, 20.152], [3.638, 8.532, 16.058], [2.783, 4.491, 22.913], [9.783, 9.741, 22.916], [8.587, 10.403, 18.29], [4.199, 1.882, 18.63], [9.784, 3.118, 24.382], [6.282, 0.679, 24.442], [1.034, 3.081, 22.428], [6.205, 4.185, 20.826], [9.776, 9.725, 20.845], [2.784, 5.928, 24.44], [5.311, 8.431, 12.136], [8.032, 8.33, 22.431], [4.535, 0.355, 22.624], [0.738, 8.43, 20.128], [9.609, 7.76, 19.064], [4.532, 5.605, 22.624], [6.707, 8.925, 16.398], [6.283, 9.741, 22.918], [2.775, 5.614, 14.32], [1.035, 7.075, 24.011], [8.346, 8.4, 17.496], [9.94, 2.124, 16.178], [8.016, 3.432, 20.186], [8.032, 0.354, 22.628], [4.53, 4.535, 18.752], [4.534, 1.826, 24.011], [6.821, 1.796, 19.66], [8.033, 1.826, 24.013], [4.533, 7.076, 24.014], [6.282, 5.929, 24.438], [1.191, 4.136, 18.766], [2.79, 0.514, 19.138], [6.368, 9.724, 20.795], [9.784, 0.678, 24.438], [1.034, 1.828, 24.011], [9.397, 1.884, 20.218], [8.089, 4.48, 18.529], [4.71, 8.623, 20.228], [6.282, 4.492, 22.913], [0.999, 1.406, 18.776], [9.784, 4.492, 22.912], [2.877, 9.529, 20.671], [4.522, 9.754, 18.536], [3.039, 4.694, 16.654], [0.827, 2.927, 20.246], [1.036, 5.606, 22.621], [2.527, 5.57, 18.933], [2.779, 8.369, 24.383], [8.032, 3.08, 22.429], [5.152, 8.058, 17.256], [4.711, 4.606, 17.025], [6.732, 7.926, 18.779], [5.409, 6.113, 16.544], [1.464, 9.338, 18.47], [6.004, 1.167, 17.515], [5.555, 3.347, 16.351], [4.789, 6.217, 13.689], [1.712, 5.891, 15.621], [9.789, 4.324, 20.828], [9.373, 7.941, 14.5], [1.406, 2.46, 14.959], [4.17, 7.165, 19.018], [2.708, 1.824, 20.632], [1.053, 7.49, 15.006], [-0.546, 9.252, 16.358], [0.455, 4.835, 15.502], [1.627, 0.275, 16.272], [8.535, 4.497, 16.376], [8.005, 6.606, 20.169]]}, "run_times": ["melt and quench of 2 cells with the learned potential PET-MAD, 64 runs (163 atoms): 3,244 to 5,828 s each on 4 vCPUs (AMD EPYC, Intel Xeon).", "r²SCAN relaxation, 127 runs (163 atoms): 108 to 819 s each on 16 vCPUs (AMD EPYC, Intel Xeon).", "HSE06 single point, 4 runs (163 atoms): 756 to 891 s each on 16 vCPUs (AMD EPYC)."]}